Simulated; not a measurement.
{"step": "NH3* + O* → NH2* + OH*", "covered_by": "O*, 12 in the cell, or 11.9 a nm²", "face": "Rh(111)", "about": "Part of a network of reactions for the thermal atomic layer deposition of Rh on itself. The slab was cut from the crystal at rev-vdW-DF2's lattice (a = 3.811 Å), and is 6.6 Å thick, with its lowest 50% of atoms held. In rev-vdW-DF2's tests of this slab with Cl, CO and an adatom, a finer k-mesh than the energies' moved an energy of adsorption by up to 0.01 eV (0.6%), a wider cell (where the site was the same) by 0.04 eV (2.1%), and more held layers by 0.06 eV (3.0%), where the percentages are of those energies' mean size. The clean slab has no moment in rev-vdW-DF2, but r²SCAN+rVV10 has a magnetic state that is 3 meV an atom lower, which isn't used.", "method": "Plane-wave PAW DFT in our DFT code. rev-vdW-DF2 made the structures and vibrations, from starts that learned potentials proposed, and r²SCAN+rVV10, optB88-vdW and RPBE are single points on those structures. optB88-vdW is close kin to rev-vdW-DF2, so their agreement shows little. RPBE has no dispersion, so it binds large fragments too weakly, to the slab and to each other. A star marks what is adsorbed. Energies are electronic, with no zero-point energy unless they say so. PET-MAD ran with D3 dispersion. The slab is Rh64, with its lowest 32 atoms held, in a cell of 1.01 nm² by 22.5 Å, with a dipole correction. Its k-mesh is 2×2 shifted for structures and 3×3 shifted for energies, which are extrapolated from a Gaussian smearing of 0.2 eV. Each energy had a search for lower electronic states. rev-vdW-DF2's also tested for a magnet, and the other methods have spin only where it found one. In a bond or a structure the slab's atoms are marked (s) and the layer's (l), and z is from the slab's highest atom under the layer alone. Atoms count as bonded within 1.22 times the sum of their covalent radii plus 0.1 Å, and hollows of different stacking aren't told apart. Wavenumbers are with the slab held still, so by the reduced mass the stretch of a bond to one of its atoms is too low, by up to about half where that atom is much the lighter. The layer is held still too, so the stretch of a heavy atom's bond to one of its light atoms can be several times too low. The layer's copies are spectators, and whatever the equation names is added to them. Every structure has that same count, which stay whole on the slab but are arranged anew, and its energy is taken against the layer alone, as its own search arranged it, which needn't be the lowest way. What is added can squeeze the spectators into the rest of a small cell, which can cost more than on a wide face at this coverage. Only a metal atom that is added, bare or in a complex, may bond to spectators, and not if one of its ligands is their like. Any other bond to one counts as another species, and so as another step. Whether such a layer would form, or last at a process's temperature, isn't tested here. Each reactant and product is at its lowest found, in a cell of its own with the whole layer.", "the_layer_alone_in_rev-vdW-DF2": {"copies_by_their_bonds": {"O to 3 Rh": 12}}, "search": "The learned potential PET-MAD began 18 scans and 40 guesses with the bonds half made, tried tops in 64 further arrangements of the spectators, and refined the lowest. Another search began from a low pose of NH3* that DFT had relaxed. DFT tried only the lowest few paths, and a lower one may exist. Moves between sites, of the spectators too, are taken to be faster than the step.", "known_errors": ["Against 15 barriers of small molecules on Ru, Rh, Ir and NiAl, derived from measurements (three are those of functionals that match molecular beams, one of them RPBE), the mean absolute error was 0.41 eV (46% of the mean size) in rev-vdW-DF2, 0.50 (55%) in r²SCAN+rVV10, 0.35 (39%) in optB88-vdW and 0.16 (18%) in RPBE. On average rev-vdW-DF2 put the 7 from the gas 0.56 eV (77%) too low, the 5 splittings on the surface 0.29 eV (31%) too low and the 3 recombinations 0.28 eV (22%) too high. In rev-vdW-DF2, 29 differences between them of over 0.2 eV (0.87 on average) were 58% off, and 86% had the right sign. So rev-vdW-DF2 missed our pass mark (0.2 eV and 25%, with differences under 50% off and 85% right in sign). RPBE met it. Trends between faces are barely tested. No measured case had a halogen, a precursor or a large ligand, or was on Mo or a silicide.", "That check is of clean faces. Among spectators only two values were checked, water's binding among O on Ru and CO's barrier to burning among O on Rh (with 0.44 of a layer, against the measured 0.5), and the mean absolute error was 0.18 eV (20% of the mean size) in rev-vdW-DF2, 0.33 (37%) in r²SCAN+rVV10, 0.18 (21%) in optB88-vdW and 0.27 (30%) in RPBE. These are too few for a pass.", "A lower arrangement may exist. A fragment that is no step's reactant has seldom had such a start.", "Of 161 random states and tops on covered faces, a search twice as long from another seed found one lower by over 0.1 eV for 29 (18%), by 1.12 eV at most, and only a higher one for 25. It found one for 1 of the 2 that had none.", "In 14 random cases with no spin in the narrower cells, VASP's r²SCAN+rVV10 gave the saddles' heights over their two ends within 0.008 eV of this program's on average (1.0% of their mean size), and 0.04 eV at worst."], "outcome": "The top is a saddle that was converged on DFT's forces, with a negative curvature along its mode. DFT relaxations from its two sides gave the structures before and after it. Those could stop at 0.05 eV/Å, so either may be a shelf and no true minimum.", "top_above_the_reactants_eV": {"covered": {"rev-vdW-DF2": 1.62, "r²SCAN+rVV10": 1.65, "optB88-vdW": 1.68, "RPBE": 1.89, "range": "0.27 eV, 16% of their mean size (0.06 eV without RPBE)"}, "clean": {"rev-vdW-DF2": 1.04, "r²SCAN+rVV10": 1.04, "optB88-vdW": 1.03, "RPBE": 1.06}}, "top_above_the_products_eV": {"covered": {"rev-vdW-DF2": 0.74, "r²SCAN+rVV10": 0.62, "optB88-vdW": 0.76, "RPBE": 0.96, "range": "0.34 eV, 44% of their mean size (0.14 eV without RPBE)"}, "clean": {"rev-vdW-DF2": 0.62, "r²SCAN+rVV10": 0.7, "optB88-vdW": 0.59, "RPBE": 0.47}}, "reaction_energy_eV": {"covered": {"rev-vdW-DF2": 0.88, "r²SCAN+rVV10": 1.02, "optB88-vdW": 0.93, "RPBE": 0.93, "range": "0.14 eV, 15% of their mean size (0.14 eV without RPBE)", "signs": "agree"}, "clean": {"rev-vdW-DF2": 0.42, "r²SCAN+rVV10": 0.34, "optB88-vdW": 0.44, "RPBE": 0.59}}, "rise_of_the_top_from_the_clean_face_eV": {"rev-vdW-DF2": 1.6, "r²SCAN+rVV10": 1.4, "optB88-vdW": 1.61, "RPBE": 1.91, "range": "0.51 eV, 31% of their mean size (0.21 eV without RPBE)", "signs": "agree"}, "rates": {"about": "By transition-state theory, at kT/h over the highest in free energy of the top and the two sides, with no tunnelling, diffusion or count of equivalent paths. Where two fragments meet, a constant is per site, and is to be multiplied by both coverages. The adsorbate's atoms vibrate harmonically on a rigid slab, with imaginary modes and those under 50 cm⁻¹ raised to that, which understates the entropy of what is loosely bound. They leave out the layer's own vibrations and the entropy of its arrangements.", "°C": [200, 300, 400], "forward": {"rev-vdW-DF2_zero_point_change_to_the_top_eV": -0.07, "rev-vdW-DF2_prefactor_over_the_top_at_300_°C_per_s": "3.1e+12", "log10_rate_constant_per_s": {"rev-vdW-DF2": [-4.0, -1.1, 0.9], "r²SCAN+rVV10": [-4.3, -1.4, 0.7], "optB88-vdW": [-4.7, -1.7, 0.5], "RPBE": [-6.9, -3.5, -1.1], "range": [2.9, 2.4, 2.0], "range_without_RPBE": [0.7, 0.6, 0.4]}}, "backward": {"rev-vdW-DF2_zero_point_change_to_the_top_eV": -0.04, "rev-vdW-DF2_prefactor_over_the_top_at_300_°C_per_s": "7.0e+12", "log10_rate_constant_per_s": {"rev-vdW-DF2": [5.3, 6.7, 7.6], "r²SCAN+rVV10": [6.6, 7.7, 8.5], "optB88-vdW": [5.2, 6.5, 7.5], "RPBE": [3.0, 4.7, 6.0], "range": [3.6, 3.0, 2.5], "range_without_RPBE": [1.4, 1.2, 1.0]}}}, "in_rev-vdW-DF2": {"apart": {"NH3*": "N to 1 Rh", "O*": "O to 3 Rh", "NH2*": "N to 2 Rh", "OH*": "O to 2 Rh"}, "along_the_path": {"before": {"eV_against_the_top_on_the_structures_mesh": -1.27, "parting_N1–H4_Å": 1.03, "forming_H4–O5_Å": 2.27, "bonded": "N to 1 Rh; O to 3 Rh"}, "top": {"eV_against_the_top_on_the_structures_mesh": 0.0, "parting_N1–H4_Å": 2.19, "forming_H4–O5_Å": 0.99, "bonded": "N to 1 Rh; O to 2 Rh"}, "after": {"eV_against_the_top_on_the_structures_mesh": -0.15, "parting_N1–H4_Å": 2.5, "forming_H4–O5_Å": 0.98, "bonded": "N to 2 Rh; O to 2 Rh"}}, "at_the_top": {"bonds_to_the_slab_Å": {"N1–Rh(s)": [1.99], "O5–Rh(s)": [2.09, 2.09]}, "own_bonds_Å": {"N1–H2": 1.02, "N1–H3": 1.02, "H4–O5": 0.99}, "bader_charge_e": -0.51, "bader_charges_e": {"N1": -0.99, "H2": 0.41, "H3": 0.41, "H4": 0.56, "O5": -0.9}, "work_function_eV": {"the_layer_alone": 6.73, "with_it": 6.02}, "wavenumbers_cm-1": "159i 198 250 304 429 471 568 588 753 787 822 1462 3323 3425 3446", "to_the_nearest_spectators_Å": ["H2–O(l) 2.05", "H3–O(l) 2.14", "O5–O(l) 2.74"], "structure_Å": "N1 0.00 0.00 1.64; H2 -0.45 0.73 2.19; H3 0.11 -0.88 2.15; H4 1.94 0.95 1.99; O5 2.72 1.41 1.60; Rh(s) 0.73 0.26 -0.20; Rh(s) 3.31 0.30 -0.07; Rh(s) 2.06 2.48 -0.06; O(l) -1.85 1.81 1.14; O(l) 0.72 -2.67 1.15; O(l) 4.67 -0.45 1.10"}}, "run_times": ["a search for a fragment's layers with the learned potential PET-MAD (84 atoms): 712 s on 16 vCPUs (AMD EPYC).", "anneals by molecular dynamics, and relaxations with a learned potential, and not DFT (76 atoms): 110 s on one shared H100.", "relaxations with a learned potential, and not DFT (76 atoms): 1 s on one shared H100.", "rev-vdW-DF2 relaxation of a slab in our DFT code, 4 runs (76 atoms): 27 to 43 s each on 16 vCPUs (AMD EPYC).", "rev-vdW-DF2 single point on a slab in our DFT code, with a search for lower electronic states, 3 runs (76 to 81 atoms): 16 to 384 s each on 16 vCPUs (AMD EPYC, Intel Xeon).", "a search for a fragment's poses with the learned potential PET-MAD (68 atoms): 59 s on 16 vCPUs (AMD EPYC).", "a search for a step's saddles with the learned potential PET-MAD, 3 runs (69 to 81 atoms): 480 to 1,619 s each on 16 vCPUs (AMD EPYC, Intel Xeon).", "a search for a fragment's poses among spectators with the learned potential PET-MAD (80 atoms): 210 s on 16 vCPUs (Intel Xeon).", "rev-vdW-DF2 search for a saddle and its ends in our DFT code, with the learned potential PET-MAD choosing the steps, 2 runs (81 atoms): 1,100 to 1,832 s each on 16 vCPUs (AMD EPYC, Intel Xeon).", "r²SCAN+rVV10 single point on a slab in our DFT code, with a search for lower electronic states, 2 runs (76 to 81 atoms): 114 to 219 s each on 16 vCPUs (AMD EPYC).", "optB88-vdW single point on a slab in our DFT code, with a search for lower electronic states, 2 runs (76 to 81 atoms): 37 to 59 s each on 16 vCPUs (AMD EPYC).", "RPBE single point on a slab in our DFT code, with a search for lower electronic states, 2 runs (76 to 81 atoms): 30 to 39 s each on 16 vCPUs (AMD EPYC).", "rev-vdW-DF2 force constants of an adsorbate by finite differences in our DFT code (81 atoms): 453 s on 16 vCPUs (AMD EPYC)."]}